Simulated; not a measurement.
{"material": "amorphous Ta₀.₉Lu₀.₁O₂.₄ on GaN", "family": "amorphous insulators on GaN and silicon carbide", "design": {"channel": "GaN", "host": "Ta", "guest": "Lu", "share": 0.1, "nitrogen": 0}, "what": "one cell of amorphous Ta₀.₉Lu₀.₁O₂.₄", "formula": "Lu3Ta27O72", "method": "Quenched from the melt with the learned potential PET-MAD, which also gave the vibrations, and relaxed with its cell in r²SCAN (our DFT code). The gap with vibrations is from one snapshot, so its difference from the gap at rest is noisy. A gap is at Γ. It passes over one filled level for every 20 anions, and up to as many empty ones that are spread over fewer than ten atoms. The optical permittivity is from r²SCAN in VASP.", "check_against_measurements": {"summary": "Barriers for holes were compared with 18 photoemission values from three groups, mostly of simple oxides on GaN. A change of insulator within one group's values was 0.63 eV off, against 1.03 eV for predicting no change, but among the metal oxides alone it was hardly better than predicting no change. Barriers for electrons failed the same check (1.6 eV off, no better than no change), and oxynitrides, the interface's own dipole and the other properties are unchecked.", "properties": {"barrier for holes": {"bar": "missed, with an error in a change of 0.63 eV, where 0.5 was allowed and predicting no change gives 1.03", "least_change_taken_as_resolved": "0.65 eV"}}, "failed": {"barrier for electrons": "an error in a change of 1.63 eV, against a bar of 0.50 and 1.60 for predicting no change"}}, "known_limit": "Against 12 measured cases on GaN and SiC, ten of this method's conduction edges were within about 0.8 eV, as often high as low. MgO's was about 3 eV too low, and that of an oxide of Al and Ti 1.5 eV too high. So a change in the barrier for electrons between insulators was no better than predicting none.", "caveats": ["By our own rule, a cell is partly crystallised if its cations' strongest Bragg peak is over half a perfect crystal's. Glassy ones have 0.15 to 0.4 of it, and some lie between.", "The hybrid's gaps of these glasses can miss those of real films by about 2 eV either way. Silica's is 9.9 eV against a measured 8.9 (Afanas'ev and Stesmans, 2000), and MgO's barriers on GaN are 2.3 eV for holes and 0.1 for electrons, against a measured 1.2 and 2.8 (Supardan and colleagues, 2019)."], "quench_ps": 13.8, "partly_crystallised": false, "density_g_cm3": 7.224, "optical_permittivity_zz": 3.944, "gap_ev": {"r2scan": 3.867, "hse06": 4.93, "dielectric_dependent_pbe0": 5.729, "dielectric_dependent_pbe0_with_vibrations": 5.494}, "cations": {"Lu": {"anions_around": 6.667, "median_bond_angstrom": 2.248}, "Ta": {"anions_around": 5.667, "median_bond_angstrom": 1.956}}, "largest_force_left_ev_angstrom": 0.037, "structure_from_learned_potential": {"lattice_angstrom": [[11.49, 0.0, 0.0], [0.0, 11.49, 0.0], [0.0, 0.0, 11.49]], "sites_fractional": [["O", 0.755, 0.9613, 0.092], ["Ta", 0.4564, 0.7562, 0.7071], ["Ta", 0.4564, 0.4926, 0.5105], ["Ta", 0.9185, 0.4479, 0.3723], ["O", 0.475, 0.0791, 0.4884], ["O", 0.9764, 0.3845, 0.2326], ["O", 0.6633, 0.3422, 0.8906], ["Ta", 0.6917, 0.8558, 0.5266], ["Ta", 0.9357, 0.9804, 0.6179], ["O", 0.5596, 0.8823, 0.6665], ["O", 0.2496, 0.433, 0.8312], ["O", 0.0283, 0.4716, 0.7484], ["Ta", 0.2943, 0.2663, 0.783], ["Ta", 0.8449, 0.6253, 0.6658], ["O", 0.7628, 0.4942, 0.3097], ["O", 0.898, 0.5528, 0.0232], ["O", 0.0938, 0.7042, 0.1116], ["O", 0.9741, 0.0086, 0.7658], ["Ta", 0.4795, 0.6611, 0.0269], ["O", 0.6671, 0.4355, 0.078], ["Ta", 0.187, 0.8062, 0.0062], ["Lu", 0.9316, 0.0074, 0.1587], ["O", 0.3011, 0.8621, 0.4611], ["O", 0.7044, 0.8665, 0.8675], ["O", 0.7689, 0.9418, 0.6606], ["O", 0.8611, 0.3127, 0.4314], ["O", 0.7557, 0.6991, 0.1634], ["O", 0.537, 0.6206, 0.1816], ["O", 0.0627, 0.4399, 0.4681], ["Ta", 0.7203, 0.8213, 0.0219], ["O", 0.7911, 0.5232, 0.7795], ["O", 0.0535, 0.0429, 0.5033], ["Ta", 0.1314, 0.7592, 0.7209], ["O", 0.0935, 0.8709, 0.6105], ["O", 0.8903, 0.7891, 0.0061], ["O", 0.8658, 0.3462, 0.9575], ["O", 0.2754, 0.0588, 0.3808], ["Ta", 0.2068, 0.1233, 0.2399], ["O", 0.3894, 0.214, 0.6641], ["O", 0.3238, 0.6879, 0.0458], ["O", 0.444, 0.3501, 0.1566], ["O", 0.1427, 0.6561, 0.8877], ["Ta", 0.796, 0.1513, 0.4344], ["O", 0.676, 0.6398, 0.9618], ["O", 0.7127, 0.9962, 0.4484], ["O", 0.0801, 0.7862, 0.4041], ["Ta", 0.5319, 0.2165, 0.5657], ["O", 0.4629, 0.6226, 0.6164], ["O", 0.6159, 0.1346, 0.6747], ["Lu", 0.4603, 0.9995, 0.0627], ["O", 0.31, 0.9055, 0.0218], ["O", 0.5407, 0.8354, 0.4534], ["Ta", 0.7526, 0.4945, 0.9507], ["O", 0.5984, 0.1922, 0.0434], ["O", 0.3188, 0.1132, 0.1327], ["O", 0.1572, 0.6186, 0.6402], ["O", 0.2226, 0.2833, 0.2925], ["O", 0.0817, 0.9299, 0.0545], ["O", 0.8804, 0.843, 0.515], ["Ta", 0.1521, 0.9353, 0.4316], ["O", 0.7474, 0.1013, 0.8633], ["O", 0.0691, 0.1716, 0.1541], ["O", 0.8166, 0.2351, 0.1391], ["O", 0.5445, 0.3883, 0.5985], ["O", 0.4786, 0.7137, 0.856], ["Ta", 0.6421, 0.0014, 0.7846], ["Ta", 0.967, 0.2916, 0.0935], ["Ta", 0.7533, 0.2145, 0.9795], ["O", 0.4741, 0.5044, 0.9711], ["O", 0.9589, 0.721, 0.7295], ["O", 0.3018, 0.7933, 0.7057], ["Ta", 0.4318, 0.9502, 0.4027], ["O", 0.5157, 0.0124, 0.8796], ["O", 0.552, 0.8194, 0.0552], ["Ta", 0.5253, 0.349, 0.0059], ["O", 0.3012, 0.4571, 0.5656], ["Ta", 0.1443, 0.4514, 0.607], ["O", 0.8678, 0.1268, 0.5784], ["O", 0.1445, 0.8665, 0.8535], ["Ta", 0.9241, 0.7468, 0.3815], ["O", 0.7381, 0.7398, 0.3899], ["O", 0.8786, 0.0913, 0.3136], ["Ta", 0.9334, 0.6824, 0.1201], ["O", 0.5678, 0.5687, 0.4152], ["O", 0.6484, 0.2241, 0.4451], ["O", 0.4417, 0.3164, 0.4234], ["O", 0.8924, 0.586, 0.5091], ["O", 0.1677, 0.3024, 0.6703], ["O", 0.416, 0.2863, 0.9001], ["Ta", 0.3627, 0.3666, 0.2955], ["O", 0.1075, 0.9829, 0.2761], ["O", 0.7152, 0.7106, 0.631], ["O", 0.0818, 0.3935, 0.01], ["Ta", 0.1127, 0.4939, 0.8841], ["Ta", 0.6647, 0.6198, 0.2885], ["Lu", 0.0757, 0.0451, 0.9081], ["O", 0.9344, 0.1393, 0.9917], ["O", 0.4644, 0.9614, 0.249], ["O", 0.3566, 0.5136, 0.3519], ["O", 0.9514, 0.6095, 0.2871], ["O", 0.2149, 0.1518, 0.8565], ["O", 0.9185, 0.8298, 0.2438]]}, "structure_after_r2scan": {"lattice_angstrom": [[11.493, -0.043, 0.101], [-0.043, 11.41, 0.089], [0.101, 0.089, 11.504]], "sites_fractional": [["O", 0.7536, 0.9657, 0.093], ["Ta", 0.4579, 0.7553, 0.706], ["Ta", 0.4529, 0.4919, 0.5118], ["Ta", 0.9203, 0.4482, 0.3724], ["O", 0.4698, 0.0748, 0.4928], ["O", 0.9744, 0.3813, 0.2328], ["O", 0.6613, 0.3434, 0.894], ["Ta", 0.6917, 0.8548, 0.5271], ["Ta", 0.9372, 0.9813, 0.6152], ["O", 0.5629, 0.8833, 0.6674], ["O", 0.2426, 0.4355, 0.8252], ["O", 0.0212, 0.471, 0.7493], ["Ta", 0.2909, 0.267, 0.7828], ["Ta", 0.8476, 0.6243, 0.667], ["O", 0.7645, 0.4956, 0.3123], ["O", 0.9032, 0.5573, 0.0173], ["O", 0.0969, 0.7049, 0.1098], ["O", 0.9742, 0.0122, 0.7617], ["Ta", 0.4824, 0.6643, 0.0282], ["O", 0.6687, 0.4348, 0.0797], ["Ta", 0.1923, 0.81, 0.0037], ["Lu", 0.9333, 0.0035, 0.1605], ["O", 0.3002, 0.8574, 0.4604], ["O", 0.7105, 0.8702, 0.8686], ["O", 0.7702, 0.9407, 0.6584], ["O", 0.8572, 0.3146, 0.4342], ["O", 0.758, 0.6987, 0.1624], ["O", 0.5375, 0.6215, 0.1821], ["O", 0.0617, 0.4375, 0.4701], ["Ta", 0.724, 0.8247, 0.0227], ["O", 0.7885, 0.5227, 0.7803], ["O", 0.0571, 0.0462, 0.502], ["Ta", 0.1335, 0.7594, 0.7208], ["O", 0.0945, 0.8708, 0.6079], ["O", 0.8955, 0.7972, 0.0094], ["O", 0.8647, 0.3459, 0.9587], ["O", 0.2764, 0.0557, 0.3769], ["Ta", 0.206, 0.1226, 0.2379], ["O", 0.3872, 0.215, 0.6655], ["O", 0.3263, 0.6885, 0.0467], ["O", 0.4447, 0.3523, 0.1578], ["O", 0.1442, 0.6572, 0.8862], ["Ta", 0.7942, 0.1515, 0.4315], ["O", 0.6792, 0.6437, 0.9634], ["O", 0.7098, 0.9962, 0.4469], ["O", 0.0803, 0.7823, 0.4044], ["Ta", 0.5303, 0.2153, 0.5624], ["O", 0.4622, 0.6193, 0.6187], ["O", 0.6163, 0.1352, 0.671], ["Lu", 0.4667, 0.005, 0.0632], ["O", 0.3167, 0.908, 0.0157], ["O", 0.5388, 0.8307, 0.4589], ["Ta", 0.7544, 0.4969, 0.9534], ["O", 0.5923, 0.1885, 0.0441], ["O", 0.3202, 0.1134, 0.1316], ["O", 0.1554, 0.617, 0.6431], ["O", 0.2211, 0.2818, 0.2923], ["O", 0.0886, 0.9328, 0.0557], ["O", 0.8811, 0.8443, 0.5119], ["Ta", 0.1527, 0.9336, 0.4323], ["O", 0.7467, 0.1063, 0.862], ["O", 0.0691, 0.1703, 0.1514], ["O", 0.812, 0.2335, 0.1409], ["O", 0.5434, 0.3862, 0.5963], ["O", 0.4802, 0.7158, 0.8554], ["Ta", 0.6453, 0.0033, 0.7826], ["Ta", 0.9647, 0.2891, 0.0942], ["Ta", 0.7503, 0.2137, 0.9828], ["O", 0.4785, 0.507, 0.9711], ["O", 0.9584, 0.7232, 0.7301], ["O", 0.3032, 0.7936, 0.7053], ["Ta", 0.4322, 0.9467, 0.4038], ["O", 0.5174, 0.0111, 0.8766], ["O", 0.5545, 0.8228, 0.0546], ["Ta", 0.5211, 0.3496, 0.0046], ["O", 0.2982, 0.4521, 0.5714], ["Ta", 0.1401, 0.4477, 0.6102], ["O", 0.8659, 0.1264, 0.5736], ["O", 0.1441, 0.869, 0.8516], ["Ta", 0.9255, 0.7424, 0.3847], ["O", 0.7376, 0.7394, 0.3902], ["O", 0.8806, 0.0917, 0.3133], ["Ta", 0.9371, 0.6842, 0.1202], ["O", 0.5657, 0.5672, 0.4145], ["O", 0.6454, 0.2232, 0.4394], ["O", 0.4382, 0.3137, 0.4238], ["O", 0.8944, 0.5884, 0.5065], ["O", 0.1591, 0.2969, 0.675], ["O", 0.4102, 0.291, 0.9014], ["Ta", 0.361, 0.3678, 0.2969], ["O", 0.1052, 0.9817, 0.2775], ["O", 0.7183, 0.7092, 0.6328], ["O", 0.0814, 0.39, 0.0088], ["Ta", 0.1065, 0.4952, 0.8832], ["Ta", 0.665, 0.6201, 0.2889], ["Lu", 0.0726, 0.0454, 0.9058], ["O", 0.9315, 0.1373, 0.9941], ["O", 0.4685, 0.9601, 0.2502], ["O", 0.3528, 0.5139, 0.3571], ["O", 0.9551, 0.6078, 0.284], ["O", 0.2171, 0.148, 0.8592], ["O", 0.9202, 0.8261, 0.2441]]}, "run_times": ["r²SCAN and HSE06 on the channel's crystal in our DFT code (4 atoms): 11 s on 16 vCPUs (Intel Xeon).", "melt, quench and vibrations of the glass with PET-MAD, 6 runs (102 atoms): 1,848 to 4,160 s each on 4 vCPUs (AMD EPYC).", "r²SCAN relaxation of the glass in our DFT code, 6 runs (102 atoms): 271 to 751 s each on 16 vCPUs (Intel Xeon).", "levels of the glass in our DFT code, once with HSE06 and twice with dielectric-dependent PBE0, 6 runs (102 atoms): 366 to 1,119 s each on 16 vCPUs (Intel Xeon).", "melt and quench of the insulator on the channel with PET-MAD, 10 runs (279 atoms): 1,160 to 2,276 s each on 16 vCPUs (AMD EPYC).", "r²SCAN relaxation of the stack in our DFT code, 10 runs (369 atoms): 397 to 1,451 s each on 16 vCPUs (Intel Xeon)."]}